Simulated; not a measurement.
{"formula": "BiCuO2", "space_group": "Immm", "property": "large polarons", "method": {"name": "r²SCAN, by Fröhlich's model and Feynman's solution of it, from the band masses, the Born charges and the vibrations at Γ", "program": "dft", "known_error": "In our tests on six simple semiconductors and halides, the electrons' coupling lay within 20% of the value that follows from measurements in five (listed by Devreese, arXiv:cond-mat/0004497) and was half of it in CuCl (whose measured phonon we took from memory), and holes, edges of d or f bands and compounds of Pb, Bi or Po weren't tested."}, "notes": ["Spin–orbit coupling is left out. Where an edge is made of the levels of Bi, other than s levels, it can change that carrier's mass severalfold, and the other values change with the mass.", "Masses are in electron masses, at the polar phonons' energy from each band edge, and α is the Fröhlich coupling. The model leaves out short-range forces, which can trap a carrier whatever its α.", "Here k is in the reciprocal vectors of the cell that is given.", "The remaining notes are on the crystal's structure and ground state.", "r²SCAN binds monovalent Cu in oxides too weakly against divalent Cu and the metal, by about 0.1 eV for each Cu atom in our test against measurement. So it makes Cu₂O unstable against CuO and Cu, though the real one is stable.", "r²SCAN puts Cu's and Ag's filled d levels too high, so such a compound's gap is typically 0.8 to 1.5 eV too narrow, and can close."], "caution": "Some of these results are doubtful; see the notes after them.", "structure": {"cell": {"a": 3.999, "b": 5.915, "c": 11.15}, "sites": [["Bi", "4i", 0, 0, 0.3053], ["Cu", "4g", 0, 0.2204, 0], ["O", "8l", 0, 0.2518, 0.162]], "relaxed_in": "r²SCAN", "starting_structure": "a calculated one from the Alexandria database"}, "values": {"electron_frohlich_coupling": 1.33, "electron_polaron_binding_meV": 50, "electron_polaron_mass_m_e": 0.5, "hole_frohlich_coupling": 2.88, "hole_polaron_binding_meV": 108, "hole_polaron_mass_m_e": 3.2, "mean_longitudinal_polar_phonon_meV": 37}, "ground_state": {"method": "r²SCAN", "program": "dft", "energy_above_hull_meV_per_atom": 95, "magnetic_order": "none"}, "notes_on_the_results": {"notes": ["ε∞ is 6.50 and ε₀ is 23.7, and 1/ε∞ − 1/ε₀, as a mean over directions, is 0.106. The longitudinal polar modes that screen most lie between 14 and 80 meV. One mean stands for them only roughly.", "Electrons, at a point near k = (0.43, 0, 1): the conductivity mass is 0.39, and α uses ⟨√m⟩² = 0.39. Summed over the polar modes, α is 1.33, and with a mean phonon of 37 meV the length √(ħ/2mω) is 16.3 Å. The polaron is bound by 49.8 meV, and its mass is 0.50.", "Holes, at the zone-boundary point k = (0.5, 0, 0.5): the conductivity mass is 1.4, and α uses ⟨√m⟩² = 1.8. Summed over the polar modes, α is 2.88, and with a mean phonon of 36 meV the length √(ħ/2mω) is 7.6 Å. The polaron is bound by 108 meV, and its mass is 3.2. With the band's anisotropy, the coupling adds to the polaron's mass, to first order, as α = 3.83 would in a round band. By direction and band, the masses run from about 0.63 to 12 or more, so one mass stands for them only roughly. The band is no ellipsoid, and by a rough estimate its warping could change the polaron's mass by a tenth to a fifth.", "Each band within 0.12 eV of an edge is calculated out to 0.4 Å⁻¹ from it, and interpolated smoothly between the calculated directions. The conductivity mass is from the carriers' mean squared speed in those bands, by Boltzmann's weights. Their kT is set to two fifths of the phonons' energy, so that a parabolic band's current would be carried at that energy.", "For the coupling and the range of masses, a band is taken as a parabola in each direction, which understates α and the polaron's mass where it flattens further out. Where it doesn't reach the phonons' energy, the parabola is fitted where it comes nearest to that, and is rough. In the coupling, a split-off band counts by its Boltzmann factor at 300 K, or is left out if it's over 0.04 eV away and flat in some direction. A polaron's mass is the conductivity mass times the factor that Feynman's whole solution gives for the ellipsoid that best fits its band.", "The lowest vibration at Γ, at 17 cm⁻¹, is too near zero to tell whether the crystal would distort.", "With so narrow a calculated gap, ε∞ and a light band's mass can be far off, and the polarons' values with them.", "The remaining notes are on the crystal's structure and ground state.", "Another structure of this formula, one from the Materials Project in space group P2_1/m, lies 46 meV per atom below the crystal."]}, "run_times": {"this_property": ["r²SCAN DFPT Γ-point phonons, permittivity and Born charges with their ground state (8 atoms, 192 k-points, further k-points of its own for the field's response): 63 s on 16 vCPUs (Intel Xeon).", "r²SCAN single point with band energies, 3 runs (8 atoms, 192 k-points): from 7 s (bands at 1 k-point) to 15 s (bands at 105 k-points) on 4 vCPUs (Intel Xeon), summing to 36 s.", "r²SCAN single point with band energies (8 atoms, 192 k-points, bands at 169 k-points): 35 s on 4 vCPUs (Intel Xeon).", "Together these used 22 vCPU-minutes."]}}